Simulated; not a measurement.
{"formula": "FrTl(SO4)2", "space_group": "R-3", "property": "electric field gradients and quadrupole couplings", "method": {"name": "r²SCAN", "program": "dft", "known_error": "In our tests on 74 crystals, 83 quadrupole couplings of various elements lay typically 10% from the measured ones, and within 25% four times in five, though small ones can be far off."}, "notes": ["The gradients are for atoms at rest. Vzz is the tensor's principal value of largest size. A coupling is the size of eQVzz/h, for the isotope's tabulated quadrupole moment Q (Stone, IAEA, INDC(NDS)-0833, 2021). A site's number counts its element's sites in the structure's order.", "Spin–orbit coupling is left out, which can move the gradients at and beside Tl. In our tests it moved some heavy elements' by next to nothing, and Bi's in Bi₂Se₃ by over half.", "We haven't compared a gradient at Fr and Tl with measurement, so the known error doesn't cover it.", "The remaining notes are on the crystal's structure and ground state.", "Nearly all the compounds of Fr from which the hull is built are copies of like elements' compounds, so a missing competing phase is likelier than usual.", "The gap in r²SCAN is typically 20 to 30% too narrow, by our tests."], "structure": {"cell": {"a": 5.034, "c": 27.426}, "sites": [["Fr", "3a", 0, 0, 0], ["Tl", "3b", 0, 0, 0.5], ["S", "6c", 0, 0, 0.2334], ["O", "6c", 0, 0, 0.2864], ["O", "18f", 0.0051, 0.2819, 0.2151]], "relaxed_in": "r²SCAN", "starting_structure": "a guess, made by putting other elements into another crystal's structure, with its cell estimated from like compounds, by learned potentials and a fit to DFT's volumes"}, "values": {"sites": {"Fr": {"Vzz_1e21_V_per_m2": 10.6, "asymmetry": 0.0}, "Tl": {"Vzz_1e21_V_per_m2": -2.64, "asymmetry": 0.0}, "S": {"Vzz_1e21_V_per_m2": -2.56, "asymmetry": 0.0, "isotope": "33S", "quadrupole_coupling_size_MHz": 4.29, "highest_NQR_line_MHz": 2.15}, "O1": {"Vzz_1e21_V_per_m2": 12.8, "asymmetry": 0.0, "Vzz_axis": "along c (towards a neighbouring S)", "isotope": "17O", "quadrupole_coupling_size_MHz": 7.94, "highest_NQR_line_MHz": 2.38}, "O2": {"Vzz_1e21_V_per_m2": 14.6, "asymmetry": 0.38, "Vzz_axis": "towards a neighbouring S", "isotope": "17O", "quadrupole_coupling_size_MHz": 9.01, "highest_NQR_line_MHz": 2.63}}}, "ground_state": {"method": "r²SCAN", "program": "dft", "energy_above_hull_meV_per_atom": 0, "magnetic_order": "none"}, "notes_on_the_results": {"notes": ["By Löwdin's projections, O1's p orbital along the axis of Vzz holds 1.46 electrons, and the two across it 1.78 each on average; O2's p orbital along the axis of Vzz holds 1.42 electrons, and the two across it 1.78 each on average. These counts move charge from anions to cations, so they compare only between sites with like neighbours, and to about 0.03 electron. In our tests such counts followed large changes of a gradient, but not always those of about 10%."]}, "run_times": {"this_property": ["r²SCAN single point with electric field gradients (12 atoms, 242 k-points): 26 s on 4 vCPUs (Intel Xeon).", "r²SCAN single point (12 atoms, 242 k-points): 31 s on 4 vCPUs (Intel Xeon).", "Together these used 3.8 vCPU-minutes."]}}